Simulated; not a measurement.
{"formula": "YTaGa", "space_group": "P4/nmm", "property": "relaxed structure and formation energy", "method": {"name": "r²SCAN", "program": "dft", "known_error": "On alloys and other crystals with few anions or none in our tests, it missed measured formation enthalpies by 0.05 eV per atom and volumes by 1.5% on average. Its competing phases and elements may have used any of our builds. Put on one zero, their energies agreed within 0.13 meV per atom in nine of ten, but about one magnetic run in fifty ended in another state."}, "notes": ["A learned potential took the relaxation's first steps, and DFT finished it. No distortion of lower symmetry was looked for, except any that an order of spins or orbitals brings, so the crystal may be unstable against one.", "The values with spin–orbit coupling rest on a further run, with no atom moved. All the others leave it out.", "The hull is built from a list of measured and predicted phases of these elements, in the same method. Most of those were relaxed by a learned potential and then loosely by DFT, which in a few left the potential's cell as it was.", "In our tests the cohesive energies of 22 transition metals missed by 0.4 eV per atom on average, and a compound carries its elements' errors in proportion.", "The states at the Fermi level are averaged over about 0.1 eV.", "The formation energy is relative to hcp Y (ferromagnetic in r²SCAN, unlike the real metal; the moments lower that metal by about 40 meV per Y atom), bcc Ta and α-Ga.", "Our list of phases has no other structure of this formula, so none was compared."], "structure": {"origin_choice": 2, "cell": {"a": 4.042, "c": 7.996}, "sites": [["Y", "2c", 0.25, 0.25, 0.3373], ["Ta", "2a", 0.75, 0.25, 0], ["Ga", "2c", 0.25, 0.25, 0.7545]], "relaxed_in": "r²SCAN", "before_relaxation": {"source": "a calculated one from the Alexandria database", "space_group": "P4/nmm", "origin_choice": 2, "cell": {"a": 4.056, "c": 8.004}, "sites": [["Y", "2c", 0.25, 0.25, 0.3399], ["Ta", "2a", 0.75, 0.25, 0], ["Ga", "2c", 0.25, 0.25, 0.7525]]}}, "values": {"formation_energy_eV_per_atom": -0.431, "energy_above_hull_meV_per_atom": 82, "cohesive_energy_eV_per_atom": 5.4, "band_gap_eV": 0.0, "states_at_fermi_level_per_eV_per_atom": 0.36, "unenhanced_sommerfeld_coefficient_mJ_per_K2_per_mol_of_atoms": 0.84, "density_g_per_cm3": 8.63, "volume_Å3_per_atom": 21.77, "magnetic_order": "none", "formation_energy_with_spin_orbit_eV_per_atom": -0.429, "band_gap_with_spin_orbit_eV": 0.0, "states_at_fermi_level_with_spin_orbit_per_eV_per_atom": 0.37, "dimensions_of_bonding": 3, "is_polar": false, "nearest_neighbours_Å": {"Ta–Ga": 2.82, "Y–Ga": 2.95}, "neighbours": {"Y": "5 Ga (4 at 2.95 and 1 at 3.34 Å) and 4 Ta at 3.37 Å", "Ta": "4 Ga at 2.82 Å, 4 Ta at 2.86 Å and 4 Y at 3.37 Å [distorted cuboctahedron]", "Ga": "4 Ta at 2.82 Å and 5 Y (4 at 2.95 and 1 at 3.34 Å)"}, "shortest_distances_of_other_pairs_Å": {"Y–Y": 3.87}, "lowest_mixture_of_other_formulas": [{"formula": "YGa", "space_group": "Cmcm", "share_of_atoms": 0.667, "formation_energy_eV_per_atom": -0.764, "structure_is_from": "the Materials Project"}, {"formula": "Ta", "space_group": "P-42_1m", "share_of_atoms": 0.333, "formation_energy_eV_per_atom": -0.01, "lies_below_the_elements_reference": true, "structure_is_from": "the Materials Project"}], "energy_above_that_mixture_meV_per_atom": 82}, "notes_on_the_results": {"notes": ["No lower state came from starting with parallel or opposed spins."]}, "run_times": {"relaxation_and_ground_state": ["The learned potential PET-MAD, first guess at the structure, which DFT may not use (6 atoms): 11 s on 4 vCPUs (AMD EPYC).", "r²SCAN single point, 12 runs: from 5 s (6 atoms, 294 k-points, light settings) to 24 s (12 atoms, 147 k-points, spin-polarised, light settings) on 4 vCPUs, summing to 2.5 min.", "r²SCAN single point (12 atoms, 108 k-points, spin-polarised, light settings): 11 s on 16 vCPUs (AMD EPYC).", "r²SCAN relaxation (6 atoms, 294 k-points, 6 steps): 18 s on 4 vCPUs (AMD EPYC).", "r²SCAN relaxation (6 atoms, 648 k-points, 4 steps): 7 s on 16 vCPUs (AMD EPYC).", "r²SCAN single point with band energies (6 atoms, 384 k-points, bands at 160 k-points): 13 s on 4 vCPUs (AMD EPYC).", "r²SCAN single point with density of states (6 atoms, 144 k-points, 1,152-point k-mesh for the density of states): 13 s on 4 vCPUs (AMD EPYC).", "r²SCAN+SOC single point with density of states (6 atoms, 144 k-points, 1,152-point k-mesh for the density of states): 13 s on 16 vCPUs (AMD EPYC).", "Together these used 22 vCPU-minutes."]}}